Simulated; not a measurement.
{"formula": "Tl3Pb2SbS6", "space_group": "C2/m", "property": "band gap", "method": {"name": "HSE06, without phonons or spin–orbit coupling, but for the values that name the coupling", "program": "dft", "known_error": "In our tests on 27 semiconductors to which it gave under 1 eV, HSE06 missed the measured gap by 0.2 eV on average."}, "notes": ["HSE06's band edges were sought on its k-mesh, at points where the ground state's bands lie at or near their edges, and where its own levels pointed to a narrower gap. So a place that symmetry doesn't fix is usually taken from those bands, and is only rough.", "The change that spin–orbit coupling makes to the gap is from HSE06 made self-consistent with it.", "Coordinates of k are in the reciprocal axes of the conventional cell."], "structure": {"cell": {"a": 7.259, "b": 12.113, "c": 7.503, "beta": 107.32}, "sites": [["Tl", "2a", 0, 0, 0], ["Tl", "4g", 0, 0.322, 0], ["Pb", "4h", 0, 0.1646, 0.5], ["Sb", "2d", 0, 0.5, 0.5], ["S", "4i", 0.2894, 0, 0.7289], ["S", "8j", 0.211, 0.354, 0.7026]], "relaxed_in": "r²SCAN+rVV10", "starting_structure": "a calculated one from the Alexandria database"}, "values": {"band_gap_eV": 0.58, "gap_type": "indirect", "valence_top_at": "zone-boundary point k = (0.5, 0.5, 0)", "conduction_bottom_at": "zone-boundary point k = (0, 1, 0.5)", "least_direct_gap_eV": 0.89, "least_direct_gap_at": "near k = (0.56, 0.21, 0.06)", "band_gap_with_spin_orbit_eV": 0.54, "least_direct_gap_with_spin_orbit_eV": 0.86}, "ground_state": {"method": "r²SCAN+rVV10", "program": "dft", "energy_above_hull_meV_per_atom": 32, "band_gap_eV": 0.21, "band_gap_with_spin_orbit_eV": 0.18, "magnetic_order": "none"}, "notes_on_the_results": {"notes": ["The coupling changes the ground state's gap by at most a third, and on average narrows its direct gaps by under a third of the least one, so the bands are taken not to be inverted by it."]}, "run_times": {"this_property": ["HSE06 single point with band energies, 9 runs (12 atoms): from 10 s (18 k-points, bands at 8 k-points) to 58 s (63 k-points, bands at 9 k-points) on 16 vCPUs, summing to 5.8 min.", "HSE06+SOC single point with band energies, 3 runs (12 atoms, 30 k-points): from 2.5 min (bands at 3 k-points) to 4.0 min (bands at 15 k-points) on 32 vCPUs (Intel Xeon), summing to 9.8 min.", "Together these used 6.8 vCPU-hours."]}}